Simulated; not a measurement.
{"formula": "CaZn2N2", "space_group": "P-3m1", "property": "relaxed structure and ground state", "method": {"name": "r²SCAN0", "program": "dft", "in_general": "The crystal is relaxed with density functional theory in a plane-wave PAW code, using r²SCAN0, a hybrid of r²SCAN with a quarter of exact exchange, with spin. DFT starts from a learned potential's guess (PET-MAD or PET-OMat) where that lies near the starting structure, and from the starting structure too where the guess goes far. A few collinear magnetic orders are tried wherever a moment survives, and the relaxation keeps the starting symmetry unless such an order lowers it. All this is at 0 K, for perfectly ordered crystals, without zero-point energy, spin–orbit coupling, a Hubbard U or long-range dispersion forces. Here r²SCAN relaxes each crystal first and searches its magnetic orders. r²SCAN0 then relaxes it again on a coarser k-mesh, and its energy is corrected to the usual mesh by the change that r²SCAN shows between the two. In HSE06, where we tested it, that leaves an error of about 2 meV per atom in an insulator, and up to 20 in a metal. Where both functionals give a crystal no moments and a gap of over 0.15 eV, and r²SCAN shows that the coarser mesh displaces its structure, that is corrected in the same way.", "caveats": ["r²SCAN0 is meant for wide gaps. In our tests, those that it put under 5 eV were 0.8 eV too wide on average."]}, "values": {"volume_Å3_per_atom": 12.14, "density_g_per_cm3": 5.44, "formation_energy_eV_per_atom": -0.547, "band_gap_eV": 2.89, "least_direct_gap_eV": 2.89, "magnetic_order": "none"}, "structure": {"cell": {"a": 3.432, "c": 5.949}, "sites": [["Ca", "1a", 0, 0, 0], ["Zn", "2d", "1/3", "2/3", 0.3621], ["N", "2d", "1/3", "2/3", 0.7376]], "relaxed_in": "r²SCAN0", "starting_structure": "a calculated one from the Materials Project", "before_relaxation": {"space_group": "P-3m1", "cell": {"a": 3.446, "c": 5.99}, "sites": [["Ca", "1a", 0, 0, 0], ["Zn", "2d", "1/3", "2/3", 0.362], ["N", "2d", "1/3", "2/3", 0.7384]]}}, "notes_on_the_results": {"notes": ["Relaxed CaZn₂N₂: space group P-3m1, 5 atoms in the primitive cell, 12.14 Å³ per atom, 5.44 g/cm³", "Neighbours: Ca has 6 N at 2.52 Å and 6 Zn at 2.93 Å [CaN₆ octahedron, angles 86 to 94°]. Zn has 4 N (3 at 2.07 and 1 at 2.23 Å), 3 Zn at 2.57 Å and 3 Ca at 2.93 Å [ZnN₄ tetrahedron]. N has 4 Zn (3 at 2.07 and 1 at 2.23 Å) and 3 Ca at 2.52 Å. The shortest Ca–Ca distance is 3.43 Å.", "Formation energy: −0.547 eV per atom, from fcc Ca (space group Fm-3m), hcp Zn (space group P6_3/mmc) and N₂ molecules.", "Magnetism: no moments.", "r²SCAN had relaxed the crystal to 12.25 Å³ per atom.", "Band gap (r²SCAN0): 2.89 eV, direct, at Γ. On this structure r²SCAN's gap is 1.17 eV, and direct. r²SCAN0 is meant for wide gaps. In our tests, those that it put under 5 eV were 0.8 eV too wide on average."]}, "run_times": {"this_calculation": ["r²SCAN single point, 4 runs (5 atoms): from 2 s (144 k-points) to 5 s (847 k-points) on 4 vCPUs (AMD EPYC), summing to 16 s.", "r²SCAN relaxation (5 atoms, 196 k-points, 5 steps): 7 s on 4 vCPUs (AMD EPYC).", "r²SCAN0 relaxation (5 atoms, 144 k-points, 5 steps): 16 s on 16 vCPUs (Intel Xeon).", "r²SCAN single point with band energies, 2 runs (5 atoms, 196 k-points): 2 s (bands at 3 k-points) and 3 s (bands at 131 k-points) on 4 vCPUs (AMD EPYC).", "r²SCAN0 single point (5 atoms, 288 k-points): 11 s on 16 vCPUs (Intel Xeon).", "Together these used 9.1 vCPU-minutes."]}}